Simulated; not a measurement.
{"formula": "RbLiUBr5", "space_group": "C2/c", "property": "orbital make-up of the electronic states", "method": {"name": "r²SCAN+U (U = 1 eV on uranium), with Löwdin's projections of the states", "program": "dft", "known_error": "We haven't tested it with a U on an f shell, and without a U another choice of orbitals often changes a share by 10 to 60% of itself, and typically moves a centre by 0.1 eV, or by 0.3 for an early metal's d and 0.7 for a metal's p."}, "notes": ["The DFT code projects the states on free atoms' orbitals, made orthogonal by Löwdin's method, and our own script averages over energy, so counts and shares are approximate.", "A shell's centre is the mean energy of the middle 80% of its filled states, over all its element's atoms, and its marks are the means around their 10% and 90% points. Its count includes its share of the bonds, so a formally empty shell has one too.", "Energies are from the valence-band top, and states are counted down to −12 eV, or −17 for Rb 4p, U 6d and Br 4p. A shell may have gaps between its marks, so its centre is a mean and needn't be a level. Weight in a distant band can pull a mark far out, and the centre too.", "The U lowers the filled states of the shell that it acts on and raises the empty ones, so these figures depend on its size.", "In reality the 5f states of U are much changed by spin–orbit coupling and by correlation, which are left out, so their figures are only a rough guide.", "The shares of the highest filled and the lowest empty state are means over any states that are degenerate with them. Those within 0.3 eV can differ, since a flatter band nearby can outweigh that state.", "The rest of the states lies in shells that aren't named, such as most elements' outer s, or in no orbital, as between the atoms. Most metals' empty p shells aren't projected on, so their neighbours' counts and shares take in part of that weight.", "The d shell of U is wide enough to take in part of the neighbours' states, so its weight in the filled states can be too high.", "These states are calculated without spin–orbit coupling, which would split Br 4p and Rb 4p.", "The remaining notes are on the crystal's structure and ground state.", "The ground state's moments on uranium are the spins alone, without the orbital moments that spin–orbit coupling brings. The real moments on uranium, and their order, may be quite different, or they may vanish.", "In our tests on UO₂, CeO₂ and CeF₃, the gap in r²SCAN+U was about 1 to 3 eV too narrow (against the measured gaps in Chen and Kaltsoyannis, J. Phys. Chem. C 126, 11426, 2022; Lukens et al., Chemical Science, 2023; and Itoh et al., Journal of Luminescence, 2009).", "With spin–orbit coupling a gap in r²SCAN+U is usually too narrow, so it needn't be nearer the real one than the gap without.", "r²SCAN+U can choose the wrong magnetic order, or give one to a crystal that really has none."], "caution": "The crystal's structure or ground state is in some doubt; see the notes after the results.", "structure": {"cell": {"a": 9.456, "b": 12.898, "c": 10.715, "beta": 112.47}, "sites": [["Rb", "4e", 0, 0.3568, 0.25], ["Li", "4e", 0, 0.69, 0.25], ["U", "4a", 0, 0, 0], ["Br", "4e", 0, 0.0914, 0.25], ["Br", "8f", 0.1178, 0.2016, 0.6181], ["Br", "8f", 0.1863, 0.4289, 0.9339]], "relaxed_in": "r²SCAN+U (U = 1 eV on uranium)", "starting_structure": "a calculated one from the Alexandria database"}, "values": {"filled_shells": {"Rb 4p": {"electrons_per_atom": 6.0, "centre_eV": -11.27, "lower_mark_eV": -11.3, "upper_mark_eV": -11.2}, "U 6d": {"electrons_per_atom": 1.7, "centre_eV": null, "lower_mark_eV": null, "upper_mark_eV": -3.1}, "U 5f": {"electrons_per_atom": 3.2, "centre_eV": -0.14, "lower_mark_eV": -1.8, "upper_mark_eV": 0.0}, "Br 4p": {"electrons_per_atom": 5.5, "centre_eV": -3.25, "lower_mark_eV": -4.2, "upper_mark_eV": -2.6}}, "shares_within_0.3_eV_of_the_valence_band_top_percent": {"U 5f": 95, "Br 4p": 4}, "shares_within_0.3_eV_of_the_conduction_band_bottom_percent": {"U 5f": 68, "U 6d": 23, "Br 4p": 4, "the rest": 5}, "shares_of_the_highest_filled_state_percent": {"U 5f": 93, "Br 4p": 7}, "shares_of_the_lowest_empty_state_percent": {"U 6d": 84, "Br 4p": 5, "the rest": 11}, "other_spins_edge_below_the_valence_band_top_eV": 2.39, "other_spins_edge_above_the_conduction_band_bottom_eV": 0.52, "top_and_bottom_have_opposite_spins": false}, "ground_state": {"method": "r²SCAN+U", "program": "dft", "energy_above_hull_meV_per_atom": 41, "magnetic_order": "ferromagnetic", "kind_of_order_is_decided_in_this_method": false}, "notes_on_the_results": {"notes": ["Part of U 6d lies far down, among the s bands, which pull its lower mark down to −15.5 eV, and can pull its centre too, which comes out at −5.37 eV, so neither is given as a value.", "The highest energy at which Rb 4p holds most of the states is −11.23 eV, and the next band begins 6.05 eV above that.", "The remaining notes are on the crystal's structure and ground state.", "The magnetic order is undecided, since the lowest states are too close to rank with confidence.", "The electrons with a U may settle in several states, and this is the lowest that a search found in this cell."]}, "run_times": {"this_property": ["r²SCAN+U single point with density of states (16 atoms, 48 k-points, 384-point k-mesh for the density of states, spin-polarised): 2.6 min on 16 vCPUs (Intel Xeon)."]}}